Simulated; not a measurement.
{"formula": "CoAlO3", "space_group": "R-3", "property": "dielectric response", "method": {"name": "r²SCAN+U (U = 2.3 eV on Co) perturbation theory, at 0 K", "program": "dft", "known_error": "In our tests against measurements, in r²SCAN without a U, electronic permittivities over 5, in transition metals' compounds, were typically 16% too high (12 crystals), and static ones under 20 in those compounds were 13% off (10, mostly measured at room temperature)."}, "notes": ["The indices and the reflectance, at normal incidence, hold well below the gap and above the vibrations, and the polarisability is by Clausius and Mossotti's relation. A single permittivity is a mean over directions, and the single index and the reflectance follow from the mean electronic permittivity. The principal indices are listed lowest first, and the birefringence is their spread.", "Tensors have x along a and y in the plane of a and b, and a Born tensor is that of the atom at its site's listed position, with a row for each direction of the field.", "The listed frequencies are harmonic, at Γ and transverse, with each degenerate set given once. Stability away from Γ wasn't calculated.", "The remaining notes are on the crystal's structure and ground state.", "In a compound of low-spin Fe, Co or Ni without moments, the gap in r²SCAN+U can be too wide as well as too narrow."], "caution": "Some of these results are doubtful; see the notes after them.", "structure": {"cell": {"a": 4.777, "c": 12.961}, "sites": [["Co", "6c", 0, 0, 0.1556], ["Al", "6c", 0, 0, 0.3537], ["O", "18f", 0.0008, 0.3048, 0.251]], "relaxed_in": "r²SCAN+U (U = 2.3 eV on Co)", "starting_structure": "a calculated one from the Materials Project"}, "values": {"static_permittivity": 9.82, "electronic_permittivity": 5.03, "ionic_permittivity": 4.79, "refractive_index": 2.24, "principal_refractive_indices": [2.218, 2.256, 2.256], "birefringence": 0.038, "reflectance_below_the_gap": 0.147, "electronic_polarisability_Å3_per_formula_unit": 5.84, "static_permittivity_tensor": [[9.14, 0, 0], [0, 9.14, 0], [0, 0, 11.2]], "electronic_permittivity_tensor": [[5.09, 0, 0], [0, 5.09, 0], [0, 0, 4.92]], "born_charges_e": [{"site": "Co", "mean": 2.31, "tensor": [[2.54, -0.05, 0], [0.05, 2.54, 0], [0, 0, 1.86]]}, {"site": "Al", "mean": 3.34, "tensor": [[3.06, -0.36, 0], [0.36, 3.06, 0], [0, 0, 3.9]]}, {"site": "O", "mean": -1.88, "tensor": [[-1.84, 0.29, -0.47], [0.01, -1.89, -0.4], [-0.51, -0.43, -1.92]]}], "infrared_active_frequencies_cm-1": [366, 438, 468, 500, 573, 602, 674, 682], "permittivity_that_each_adds": [0.46, 0.88, 0.25, 0.43, 0.74, 1.46, 0.54, 0.03], "other_optical_frequencies_cm-1": [312, 370, 381, 394, 485, 528, 575, 621, 708, 749], "highest_polar_longitudinal_frequency_cm-1": 804}, "ground_state": {"method": "r²SCAN+U", "program": "dft", "energy_above_hull_meV_per_atom": 48, "magnetic_order": "none"}, "notes_on_the_results": {"notes": ["The k-mesh may be coarse for the vibrations. It wasn't refined further, since a small error in their forces would change the static permittivity by under 4%.", "Of the 4.79 that the ions add to the mean permittivity, 1.46 comes from the vibration at 602 cm⁻¹ (kinetic energy 75% O and 18% Co), 0.88 from that at 438 cm⁻¹ (73% O and 25% Al) and 0.74 from that at 573 cm⁻¹ (74% O and 26% Co). The lowest vibration that adds 0.1 or more is at 366 cm⁻¹ (63% Al and 31% Co), and adds 0.46. The polar vibrations' mean frequency, weighted by what each adds and taken over inverse squares, is 510 cm⁻¹.", "The lowest optical vibration's kinetic energy is 60% Co and 35% Al, and the highest one's 98% O.", "The structure's symmetry forbids piezoelectricity."]}, "run_times": {"this_property": ["r²SCAN+U DFPT Γ-point phonons, permittivity and Born charges with their ground state (10 atoms, 100 k-points, further k-points of its own for the field's response): 18 s on 16 vCPUs (Intel Xeon)."]}}